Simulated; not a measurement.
{"formula": "Zr2Ni", "space_group": "I4/mcm", "property": "Bader charges", "method": {"name": "r²SCAN, with Bader's analysis of the density", "program": "our DFT code", "known_error": "In our tests on over 100 crystals, our DFT code's and VASP's mean charges of an element differed by 0.01 e in the median, and by about 0.3 e at most, in perchlorates, where our DFT code's match a calculation with all the electrons."}, "notes": ["A Bader charge is not an oxidation state: in a salt it's usually smaller, and in an alloy it also counts how the atoms share the space.", "Our own script averages the atoms' charges, and gives any maximum of the density on a bond between two like atoms of a non-metal or metalloid to those atoms.", "Electrons between the atoms, as in an electride, count as an atom's unless the density has a maximum there."], "values": {"mean_charges_e": {"Zr": 0.74, "Ni": -1.48}, "mean_basin_volumes_Å3": {"Zr": 18.4, "Ni": 18.2}}, "structure": {"cell": {"a": 6.472, "c": 5.245}, "sites": [["Zr", "8h", 0.1644, 0.6644, 0], ["Ni", "4a", 0, 0, 0.25]], "relaxed_in": "r²SCAN", "starting_structure": "a measured one from the Crystallography Open Database"}, "ground_state": {"method": "r²SCAN", "program": "our DFT code", "energy_above_hull_meV_per_atom": 0, "magnetic_order": "none"}, "run_times": {"this_property": ["Our DFT code, r²SCAN single point with Bader charges (6 atoms, 768 k-points): 14 s on 4 vCPUs (AMD EPYC)."]}}